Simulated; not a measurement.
{"material": "amorphous Si₅₀Al₃₇Mg₁₃ oxide", "nominal_atomic_percent": {"Al": 13.78, "Mg": 4.84, "O": 62.76, "Si": 18.62}, "how_its_cells_were_made": "The learned potential PET-MAD-S 1.6 cooled 6 melts of about 102 atoms (starting temperature 4000 to 4300 K) at 88 to 94 K/ps, with its pressure corrected to DFT's, to 45% of their starting temperature, and then to 300 K in a few ps. VASP, in r²SCAN+rVV10 without spin, then relaxed each glass's atoms and volume at 0 K. Springs kept the hot anions from pairing. So fast a quench leaves more disorder than a real glass has, and the composition may really crystallise or unmix.", "cell": "Number 5 of 6. One cell's values scatter about the glass's.", "atoms_in_the_cell": {"Al": 14, "Mg": 5, "O": 64, "Si": 19}, "structure": {"method": "A learned potential's quench, last relaxed in r²SCAN+rVV10 by our DFT code.", "cubic_cell_side_angstrom": 10.913, "positions_angstrom": {"Al": [[2.74, 9.63, 3.74], [0.81, 8.62, 8.9], [3.86, 5.97, 0.67], [8.05, 4.56, 9.33], [7.09, 0.79, 8.8], [3.4, 7.16, 8.72], [6.45, 1.53, 3.24], [5.02, 3.17, 6.71], [9.52, 0.44, 10.88], [6.44, 7.05, 2.18], [8.25, 2.79, 6.84], [9.04, 9.65, 8.43], [2.69, 1.49, 10.89], [5.58, 9.53, 3.37]], "Mg": [[9.26, 7.05, 8.92], [6.13, 0.08, 6.2], [0.47, 4.49, 3.32], [1.5, 1.85, 2.98], [4.14, 9.15, 0.58]], "O": [[10.08, 8.76, 9.48], [6.68, 1.83, 10.07], [8.73, 0.25, 9.24], [4.28, 2.01, 0.38], [4.05, 9.58, 2.6], [9.48, 2.63, 5.72], [2.7, 10.7, 0.53], [5.08, 2.96, 3.37], [2.32, 3.87, 3.38], [1.37, 2.42, 0.98], [8.17, 8.85, 4.67], [9.65, 2.15, 0.31], [2.06, 1.14, 6.63], [7.27, 1.45, 7.18], [1.51, 8.62, 1.58], [10.58, 7.0, 0.73], [6.01, 10.48, 8.17], [6.21, 8.82, 6.41], [2.35, 1.43, 9.23], [0.1, 1.83, 8.1], [6.22, 0.72, 1.62], [2.25, 8.07, 4.3], [6.72, 9.0, 2.1], [4.31, 4.48, 1.34], [5.52, 5.77, 7.63], [8.39, 10.45, 0.85], [4.97, 7.25, 1.11], [0.12, 10.71, 0.5], [4.01, 5.77, 9.77], [8.15, 6.49, 1.7], [2.29, 8.1, 9.66], [1.03, 10.21, 8.19], [5.87, 7.88, 4.0], [0.17, 7.11, 7.96], [6.82, 3.9, 6.5], [3.04, 1.74, 4.33], [5.82, 9.87, 10.71], [9.04, 5.56, 10.3], [8.13, 5.68, 7.93], [10.69, 8.63, 4.79], [6.42, 4.59, 9.84], [0.71, 6.18, 5.53], [4.84, 8.12, 8.59], [6.18, 5.44, 2.93], [9.33, 9.85, 6.75], [6.55, 3.13, 1.42], [6.08, 0.09, 4.21], [0.44, 4.49, 7.46], [9.69, 0.2, 4.47], [4.04, 3.97, 5.53], [9.03, 3.37, 8.4], [10.33, 4.49, 1.44], [8.0, 2.08, 3.67], [7.65, 8.45, 8.56], [4.7, 1.46, 6.31], [2.19, 6.15, 1.07], [10.69, 2.55, 3.48], [4.57, 3.47, 8.34], [1.55, 10.75, 2.89], [2.57, 6.27, 7.46], [0.51, 6.58, 3.09], [7.29, 6.47, 5.65], [0.29, 3.8, 9.93], [3.48, 10.27, 5.22]], "Si": [[10.87, 3.16, 0.48], [6.93, 7.98, 5.22], [1.41, 0.84, 8.1], [9.51, 9.66, 5.18], [5.85, 1.96, 0.49], [6.86, 10.14, 0.95], [6.93, 5.52, 6.88], [9.47, 1.85, 4.3], [3.58, 3.3, 4.17], [0.83, 7.43, 4.5], [1.03, 5.99, 7.15], [1.37, 10.22, 1.33], [3.31, 0.86, 5.7], [10.74, 3.37, 8.45], [9.41, 5.89, 0.94], [5.57, 4.17, 2.23], [6.14, 8.87, 8.11], [1.03, 7.09, 1.55], [5.1, 4.84, 8.96]]}}, "density": {"method": "The volume that VASP's r²SCAN+rVV10 gave after the learned potential's quench.", "known_error": "It was 4% from the measured density (root mean square) in 45 oxide glasses and dense films.", "g_per_cm3": 2.63}, "thermal_conductivity": {"method": "Calculated by the harmonic theory of Allen and Feldman, in r²SCAN+rVV10 without spin, by our plane-wave PAW DFT code. That relaxed the cell's atoms again at its volume, to 0.003 eV/Å, and found its force constants by perturbation theory, at 500 eV and Γ. They were interpolated to 4×4×4 wavevectors, with the long-ranged forces of the Born charges. A mode's diffusivity sums its couplings to the others by the heat flux, and we gave that sum's delta function a Gaussian's standard deviation of 1.4 meV, which is four spacings of the lower half of the modes. The modes have Bose–Einstein statistics, and the structure is frozen at every temperature. Anharmonicity, the long free paths of sound waves, any electrons' heat and a film's interfaces are left out.", "known_error": "It usually reads low, and it failed its check on films. For about 55 bulk oxide glasses at room temperature, it gave a median 0.8 of the measured value, and 0.65 to 1.1 for eight in ten. About a quarter of those were measured as diffusivities, which we multiplied by our own heat capacities. For 19 oxide and nitride films the median was 0.8 too, but that range was 0.5 to 1.6, and it predicted the changes between one laboratory's films no better than assuming none. In–Zn and In–Ga–Zn oxides read 0.45 to 0.75, and no oxide of Hf or Zr could be checked. Other temperatures are nearly unchecked, and the cold values can be much lower still, as Si₃N₄'s was at 100 K.", "at_300_k_w_per_m_k": 1.05, "along_x_y_and_z_at_300_k_w_per_m_k": [1.13, 1.07, 0.944], "by_temperature_w_per_m_k": {"100 K": 0.504, "150 K": 0.718, "200 K": 0.866, "250 K": 0.972, "300 K": 1.05, "400 K": 1.15, "500 K": 1.21, "600 K": 1.25}}, "dielectric_response": {"method": "Perturbation theory in r²SCAN+rVV10 by our DFT code, on a shifted 2×2×2 mesh, with the ions' part from the harmonic modes at Γ. One soft mode can dominate that part in a cell.", "known_error": "These weren't themselves checked against measurements. In 356 oxide cells both constants were a median 2% above those of a method in VASP, whose static constant erred by about 25% against measured oxides. That one was 1.6 to 1.8 times too high for five of nine films with much La or Zr, and only 0.4 to 0.6 of the four highest measured constants, those of Nb₂O₅, SrTa₂O₆, LaLuO₃ and a bismuth borate.", "electronic_dielectric_constant": 2.45, "static_dielectric_constant": 5.7, "mean_born_charges_e": {"Al": 2.68, "Mg": 2.07, "O": -1.69, "Si": 3.16}}, "run_times": ["r²SCAN+rVV10 relaxation, perturbation theory with a field and Allen–Feldman sums in our DFT code (102 atoms): 376 s on 16 vCPUs (AMD EPYC)."]}